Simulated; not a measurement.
{"formula": "Ca3Rh6Sn5", "space_group": "Pmmn", "property": "Bader charges", "method": {"name": "r²SCAN, with Bader's analysis of the density", "program": "our DFT code", "known_error": "In our tests on over 100 crystals, our DFT code's and VASP's mean charges of an element differed by 0.01 e in the median, and by about 0.3 e at most, in perchlorates, where our DFT code's match a calculation with all the electrons."}, "notes": ["Sites are numbered by element in the order of the structure's list, and are given only where an element's atoms differ by 0.05 e or more.", "A Bader charge is not an oxidation state: in a salt it's usually smaller, and in an alloy it also counts how the atoms share the space.", "Our own script averages the atoms' charges, and gives any maximum of the density on a bond between two like atoms of a non-metal or metalloid to those atoms.", "Electrons between the atoms, as in an electride, count as an atom's unless the density has a maximum there.", "The values leave out spin–orbit coupling."], "structure": {"origin_choice": 2, "cell": {"a": 4.315, "b": 13.53, "c": 9.917}, "sites": [["Ca", "2a", 0.25, 0.25, 0.2312], ["Ca", "4e", 0.25, 0.5806, 0.255], ["Rh", "2b", 0.25, 0.75, -0.0045], ["Rh", "2b", 0.25, 0.75, 0.5199], ["Rh", "4e", 0.25, 0.0831, 0.9976], ["Rh", "4e", 0.25, 0.5482, 0.594], ["Sn", "2a", 0.25, 0.25, 0.8596], ["Sn", "4e", 0.25, 0.132, 0.5061], ["Sn", "4e", 0.25, 0.5822, 0.8536]], "relaxed_in": "r²SCAN", "starting_structure": "a calculated one from the Alexandria database"}, "values": {"mean_charges_e": {"Ca": 1.41, "Rh": -0.85, "Sn": 0.17}, "charges_of_unlike_sites_e": {"Rh1": -0.85, "Rh2": -0.85, "Rh3": -0.82, "Rh4": -0.88, "Sn1": 0.01, "Sn2": 0.21, "Sn3": 0.22}, "mean_basin_volumes_Å3": {"Ca": 13.7, "Rh": 22.3, "Sn": 22.9}}, "ground_state": {"method": "r²SCAN", "program": "our DFT code", "energy_above_hull_meV_per_atom": 13, "magnetic_order": "none"}, "run_times": {"this_property": ["Our DFT code, r²SCAN single point with Bader charges (28 atoms, 162 k-points): 38 s on 16 vCPUs (AMD EPYC)."]}}